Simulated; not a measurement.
{"formula": "Ba3Sr2Mg2", "space_group": "R-3m", "property": "magnetic moments under pressure", "method": {"name": "r²SCAN, from cells of slightly less and more volume with the shape and atoms relaxed, at 0 K", "program": "dft", "known_error": "In our tests of r²SCAN on three strongly magnetic metals, the net moment's fall with pressure was within 12% of the measured one in two of them, but three times too small in YFe₂, and in 29 crystals whose d ln m/d ln V was 1 or more, another meta-GGA found no magnetic order in half, and typically differed by a factor of two in the rest."}, "caution": "The crystal's structure or ground state is in some doubt; see the notes after the results.", "structure": {"cell": {"a": 6.386, "c": 28.219}, "sites": [["Ba", "3a", 0, 0, 0], ["Ba", "6c", 0, 0, 0.1474], ["Sr", "6c", 0, 0, 0.4111], ["Mg", "6c", 0, 0, 0.2756]], "relaxed_in": "r²SCAN", "starting_structure": "a calculated one from the Alexandria database"}, "values": {"log_moment_slope_with_log_volume": 0.57, "hydrostatic_bulk_modulus_GPa": 13.0}, "ground_state": {"method": "r²SCAN", "program": "dft", "energy_above_hull_meV_per_atom": 70, "magnetic_order": "antiferromagnetic"}, "notes_on_the_results": {"notes": ["With 2% less and more volume (steps of 0.02 in ln V), and the shape and atoms relaxed, in the same magnetic order, the pressure changes by +0.27 and −0.25 GPa, which is a bulk modulus of 13.0 GPa. Each 1% of volume changes a by 0.33% and c by 0.34%.", "The integral of the spin density's size, which is 0.29 μB per atom, changes by −1.18% when squeezed and by +1.11% when stretched, so d ln m/d ln V is 0.57.", "The remaining notes are on the crystal's structure and ground state.", "Only some starts reach its moments, and DFT often gives such a metal moments that the real one lacks, so this one's may not be real.", "In its magnetic order, a distortion strains the crystal by up to 0.8% and shifts atoms by up to 0.02 Å, which is averaged out in the structure that is given."]}, "run_times": {"this_property": ["r²SCAN relaxation in a fixed cell, 9 runs (14 atoms, 144 k-points, spin-polarised): from 30 s (1 step) to 1.7 min (3 steps) on 16 vCPUs (AMD EPYC), summing to 10 min."]}}